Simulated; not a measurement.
{"formula": "SrPbGa4O8", "space_group": "Imm2", "property": "refractive index and optical absorption", "method": {"name": "r²SCAN with spin–orbit coupling, by independent particles, with the shift that would give HSE06's gap without the coupling, and without excitons, local fields or phonons", "program": "dft", "known_error": "In our tests it missed 15 measured gaps of compounds of Tl, Pb or Bi by 0.4 eV on average, mostly too low, and eight refractive indices were 4% too high."}, "notes": ["Each transition is smeared by 0.1 eV, which limits how well an onset is placed.", "The remaining notes are on the crystal's structure and ground state.", "The gap in r²SCAN is typically 20 to 30% too narrow, by our tests.", "With spin–orbit coupling a gap in r²SCAN is usually too narrow, so it needn't be nearer the real one than the gap without."], "structure": {"cell": {"a": 8.288, "b": 9.277, "c": 5.232}, "sites": [["Sr", "2a", 0, 0, 0], ["Pb", "2b", 0, 0.5, 0.5016], ["Ga", "8e", 0.2106, 0.167, 0.522], ["O", "4c", 0.3045, 0, 0.6549], ["O", "4d", 0, 0.1689, 0.6268], ["O", "8e", 0.2145, 0.1672, 0.1712]], "relaxed_in": "r²SCAN", "starting_structure": "a calculated one, made by putting other elements into a structure from the Materials Project or the Crystallography Open Database and relaxing it with the learned potential PET-OMat"}, "values": {"refractive_index_at_long_wavelengths": 1.9, "electronic_permittivity": 3.62, "refractive_index_at_589_nm": 1.96, "refractive_index_at_589_nm_by_polarisation": {"along a": 1.95, "along b": 1.98, "along c": 1.94}, "birefringence_at_long_wavelengths": 0.028, "birefringence_at_589_nm": 0.04, "abbe_number": 24, "onset_of_direct_absorption_at_1_per_μm_eV": 4.42, "onset_above_band_gap_eV": 0.02, "onset_of_direct_absorption_at_10_per_μm_eV": 4.49, "direct_absorption_at_589_nm_per_μm": 0, "efficiency_of_an_ideal_solar_cell_0.5_μm_thick_by_direct_absorption_percent": 0.0}, "ground_state": {"method": "r²SCAN", "program": "dft", "energy_above_hull_meV_per_atom": 29, "magnetic_order": "none"}, "notes_on_the_results": {"notes": ["Every transition is moved up by 0.87 eV, which without the coupling would make the least direct gap 4.78 eV, as in HSE06. The coupling narrows r²SCAN's least direct gap by 0.36 eV, to 3.55 eV, which the shift makes 4.42 eV. It narrows r²SCAN's band gap by 0.38 eV, and the same change turns the 4.78 eV in HSE06 into 4.40 eV.", "All polarisations reach 1 per μm together, at 4.42 eV.", "Up to 11 eV, the mean ε₂, smoothed by 0.1 eV, has peaks of 3.6 at 4.8 eV and 3.2 at 6.1 eV.", "Without the coupling, by the same functional and shift, absorption would reach 1 per μm at 4.78 eV, which is at its band gap of 4.78 eV; the spread between polarisations would be 0.14 eV; the index at 589 nm would be 1.93; the Abbe number would be 27.3; a film's efficiency would be 0.0%."]}, "run_times": {"this_property": ["r²SCAN single point (14 atoms, 45 k-points): 17 s on 4 vCPUs (Intel Xeon).", "HSE06 single point with band energies (14 atoms, 32 k-points, bands at 1 k-point): 18 s on 16 vCPUs (Intel Xeon).", "r²SCAN+SOC single point with band energies (14 atoms, 45 k-points, with a search for the band edges over many further k-points): 27 s on 16 vCPUs (Intel Xeon).", "r²SCAN+SOC single point with independent-particle optics (14 atoms, 75 k-points, 4,800-point k-mesh for the optics, 222 bands): 33 min on 16 vCPUs (Intel Xeon).", "r²SCAN single point with independent-particle optics (14 atoms, 75 k-points, 4,800-point k-mesh for the optics, 111 bands): 3.9 min on 16 vCPUs (Intel Xeon).", "r²SCAN single point with independent-particle optics (14 atoms, 96 k-points, 48-point k-mesh for the optics, 111 bands, k·p interpolation between the k-points): 1.9 min on 4 vCPUs (Intel Xeon).", "Together these used 10 vCPU-hours."]}}